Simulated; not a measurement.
{"formula": "Ca2TeSe", "space_group": "R-3m", "property": "electric field gradients and quadrupole couplings", "method": {"name": "r²SCAN+rVV10", "program": "dft", "known_error": "In our tests on 74 crystals, 83 quadrupole couplings of various elements lay typically 10% from the measured ones, and within 25% four times in five, though small ones can be far off."}, "notes": ["The gradients are for atoms at rest. Vzz is the tensor's principal value of largest size. A coupling is the size of eQVzz/h, for the isotope's tabulated quadrupole moment Q (Stone, IAEA, INDC(NDS)-0833, 2021).", "Spin–orbit coupling is left out, which can move the gradients at and beside Te. In our tests it moved some heavy elements' by next to nothing, and Bi's in Bi₂Se₃ by over half.", "The remaining notes are on the crystal's structure and ground state.", "The gap in r²SCAN+rVV10 is typically 20 to 30% too narrow, by our tests.", "With spin–orbit coupling a gap in r²SCAN+rVV10 is usually too narrow, so it needn't be nearer the real one than the gap without."], "values": {"sites": {"Ca": {"Vzz_1e21_V_per_m2": 0.056, "asymmetry": 0.0, "Vzz_axis": "along c", "isotope": "43Ca", "quadrupole_coupling_size_MHz": 0.056, "highest_NQR_line_MHz": 0.012}, "Te": {"Vzz_1e21_V_per_m2": 4.47, "asymmetry": 0.0}, "Se": {"Vzz_1e21_V_per_m2": -2.52, "asymmetry": 0.0}}}, "structure": {"cell": {"a": 4.328, "c": 21.281}, "sites": [["Ca", "6c", 0, 0, 0.2445], ["Te", "3a", 0, 0, 0], ["Se", "3b", 0, 0, 0.5]], "relaxed_in": "r²SCAN+rVV10", "starting_structure": "a calculated one from the Alexandria database"}, "ground_state": {"method": "r²SCAN+rVV10", "program": "dft", "energy_above_hull_meV_per_atom": 21, "magnetic_order": "none"}, "run_times": {"this_property": ["r²SCAN+rVV10 single point with electric field gradients (4 atoms, 392 k-points): 8 s on 4 vCPUs (AMD EPYC)."]}}